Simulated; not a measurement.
{"film": "amorphous In–Ga oxide (In:Ga = 3:1)", "defect": "one added H", "method": "Plane-wave PAW DFT in VASP 6.6.1, with the potentials In_d, Ga_d_GW, Zn, O and H, at 450 eV, in a periodic amorphous cell of about 72 metal atoms, made self-consistent at the one k-point (¼, ¼, ¼). Each run begins with a rough one in PBEsol, which in a charged cell gives a BRMIX warning, as it starts from neutral atoms. Every run is a single point at a structure that r²SCAN relaxed in our DFT code, in a cell that a learned potential had quenched. A defect's structure is a minimum from a search about one site. It needn't be the lowest there, nor its charge the stable one. The cell has one defect for about 100 O, and a uniform background cancels any charge. Its O are matched to the perfect film's by the least movement, which also names any vacant site, and a distance from the defect is from the nearest of that site and its H. The O K edge is the absorption of X-rays by one O's 1s electron, in the dipole approximation, as the mean of three polarisations. The cell is made self-consistent, without spin, with a whole 1s electron or half of one taken from that O and from the cell, in the meta-GGA r²SCAN or LAK. With that density held, the empty levels are found at four special k-points. A line's energy is its level, plus the cost in total energy of the whole hole in the same functional, plus one constant for each method, which puts crystalline ZnO's highest peak at 537.6 eV, the median of seven published spectra, which span 1.1 eV. Lines are Gaussians, 1 eV wide at half height, and there are no vibrations or excitations of a second electron. Everything is for 528 to 548 eV. The edge is where the cross-section first reaches 0.25 Mb, the mean energy is weighted by it, and a peak is a maximum that stands out by 3% of the highest. An initial-state shift is the depth of r²SCAN's 1s level with no hole, less the mean in the perfect cell. For that, the levels of the half of the atoms that lie furthest from the defect are aligned with the perfect cell's. The O is the hydroxyl's, or at a vacancy the one within 4 Å whose level the vacancy changes most, up or down. It's compared with the O at the same site of the perfect film. A film's spectrum would be the mean over all its O. The initial-state shifts aren't corrected for the charged defect's periodic images or background. In, Ga and Zn count as bonded to O within 2.65, 2.35 and 2.5 Å, and to H within 2.45, 2.2 and 2.25, and H to O within 1.3.", "film's_making": "The film is modelled by 8 cubic, periodic and stoichiometric cells of 180 atoms, with no surface and no hydrogen of their own. A learned potential cooled each from a melt, at 10 K/ps from 1,900 to 700 K, at no pressure. r²SCAN relaxed the cells to zero pressure, though a cube keeps a shear stress of about 1 GPa, and aged them: it put a vacancy (neutral, and +2) or a proton at each O, or a hydride beside each metal atom, relaxed, undid that and relaxed again, and kept any form that was over 0.04 eV lower with no O–O or metal–metal bond. A wider search can still find lower ones. A sputtered or ALD film isn't made so, and its structure may differ.", "known_errors": "At three sites in r²SCAN with a whole hole, a 3×3×3 mesh in place of the four k-points changed the cross-section by 1% on average, and moved the edge and peaks by at most 0.1 eV, though a faint peak can come or go. No larger cell was tried, and no second code has repeated a spectrum.", "lab_check": "Six measured peaks of crystalline β-Ga₂O₃, In₂O₃ and Mg(OH)₂ were compared with our nearest ones. On the scale that we had fixed beforehand, from the highest peaks of ZnO and MgO, r²SCAN's with a whole hole were 1.0 eV off on average, or 30% of the peaks' spacing, which misses our bar of 15%. That matched different peaks of MgO, so after seeing the spectra we set the scale here on ZnO alone. On it the miss is 0.5 eV (15%) with a whole hole in either functional, which is no fresh test. Half a hole does as well on the oxides, but gives no separate first peak in the hydroxide. The heights weren't checked, and we found no measured spectrum of a film like these or of a defect.", "series": "O K edges: added H atoms in amorphous In–Ga oxide (In:Ga = 3:1)", "cell": {"name": "cell 3, site 103", "atoms_with_no_defect": "In54 Ga18 O108", "side_Å": 13.35, "film's_density_g/cm³": 6.51}, "charge": "+1", "hydrogen_is": "a hydroxyl", "atoms_within_4_Å_of_the_defect_or_described_below,_by_their_numbers_in_this_cell,_xyz_in_Å": "H 180: 0.00 0.00 0.00; O 105: -0.99 0.05 0.08; O 175: 1.43 -0.89 0.03; Ga 66: -1.24 -0.93 1.70; In 14: -1.40 -1.74 -1.26; O 145: 0.28 -0.40 2.55; O 112: 1.68 1.78 -1.11; In 50: 2.63 0.78 0.55; O 103: -1.18 0.45 -2.57; O 72: -1.25 -2.51 0.71; In 27: -2.47 1.25 -1.05; In 10: 0.83 0.61 -2.87; O 114: 0.40 -1.85 -2.48; In 15: 1.51 -1.98 1.91; O 163: 1.64 2.23 1.73; O 81: -1.36 2.92 -0.72; In 38: 2.38 -1.73 -1.60; In 37: 0.62 3.35 -0.13; O 125: -3.36 -0.74 -1.02; O 95: -2.69 -0.31 2.52; O 120: -1.12 2.46 2.71; In 31: 0.52 1.39 3.65", "O": "atom 105", "is": "a hydroxyl's O", "neighbours_(and_how_many_O_each_metal_has)": "Ga at 1.91 Å (4 O), In at 2.22 Å (6 O), In at 2.27 Å (6 O); H at 0.994 Å", "from_the_defect_Å": 0.99, "in_the_perfect_film": "Ga at 1.88 Å (4 O), In at 2.16 Å (6 O), In at 2.25 Å (5 O), In at 2.25 Å (6 O)", "moved_from_there_Å": 0.15, "initial-state_shift_in_r²SCAN_eV": 0.59, "of_which_the_change_from_the_perfect_film_eV": 0.87, "absorption_in_the_perfect_film": {"cross-section_in_Mb_at_every_0.5_eV_from_528_eV": {"r²SCAN, whole hole": "0.00 0.00 0.00 0.00 0.00 0.01 0.04 0.11 0.22 0.38 0.56 0.66 0.75 0.76 0.74 0.81 0.93 0.86 0.76 0.81 1.01 1.16 1.03 0.81 0.64 0.51 0.46 0.43 0.38 0.34 0.31 0.29 0.27 0.26 0.26 0.27 0.31 0.34 0.38 0.37 0.34", "r²SCAN, half a hole": "0.00 0.00 0.00 0.00 0.02 0.04 0.09 0.15 0.25 0.40 0.54 0.61 0.64 0.67 0.73 0.87 0.96 0.85 0.77 0.92 1.16 1.31 1.29 1.15 0.93 0.76 0.68 0.61 0.53 0.46 0.42 0.37 0.33 0.32 0.32 0.34 0.35 0.39 0.40 0.38 0.38", "LAK, whole hole": "0.00 0.00 0.00 0.00 0.00 0.02 0.05 0.11 0.21 0.36 0.53 0.63 0.73 0.76 0.76 0.84 0.89 0.80 0.72 0.78 0.97 1.11 0.97 0.77 0.62 0.50 0.45 0.43 0.39 0.34 0.31 0.30 0.28 0.26 0.26 0.27 0.30 0.34 0.37 0.36 0.34"}, "peaks_in_eV_(and_Mb)": {"r²SCAN, whole hole": "536.1 (0.93), 538.5 (1.16), 547.1 (0.39)", "r²SCAN, half a hole": "536.0 (0.96), 538.7 (1.32)", "LAK, whole hole": "535.9 (0.89), 538.5 (1.11), 547.1 (0.38)"}, "edge_eV": {"r²SCAN, whole hole": 532.11, "r²SCAN, half a hole": 532.0, "LAK, whole hole": 532.14}, "mean_energy_eV": {"r²SCAN, whole hole": 538.61, "r²SCAN, half a hole": 538.91, "LAK, whole hole": 538.63}}, "absorption_with_the_defect": {"cross-section_in_Mb_at_every_0.5_eV_from_528_eV": {"r²SCAN, whole hole": "0.00 0.00 0.00 0.00 0.00 0.00 0.00 0.00 0.02 0.04 0.09 0.17 0.28 0.41 0.50 0.55 0.64 0.81 0.97 1.09 1.07 1.04 1.24 1.54 1.52 1.21 0.89 0.66 0.54 0.50 0.46 0.45 0.45 0.41 0.35 0.29 0.25 0.25 0.28 0.30 0.30", "r²SCAN, half a hole": "0.00 0.00 0.00 0.00 0.00 0.00 0.00 0.02 0.04 0.07 0.11 0.19 0.30 0.40 0.44 0.43 0.41 0.50 0.66 0.76 0.77 0.80 1.02 1.42 1.67 1.67 1.44 1.15 0.97 0.85 0.74 0.71 0.67 0.58 0.48 0.38 0.34 0.35 0.36 0.35 0.35", "LAK, whole hole": "0.00 0.00 0.00 0.00 0.00 0.00 0.00 0.00 0.01 0.04 0.08 0.15 0.25 0.38 0.49 0.56 0.65 0.82 0.95 1.08 1.09 1.01 1.14 1.43 1.49 1.21 0.90 0.67 0.54 0.50 0.46 0.44 0.44 0.41 0.36 0.30 0.26 0.25 0.28 0.30 0.30"}, "peaks_in_eV_(and_Mb)": {"r²SCAN, whole hole": "537.7 (1.10), 539.7 (1.59)", "r²SCAN, half a hole": "540.2 (1.71)", "LAK, whole hole": "537.7 (1.11), 539.8 (1.52)"}, "edge_eV": {"r²SCAN, whole hole": 533.87, "r²SCAN, half a hole": 533.79, "LAK, whole hole": 534.01}, "mean_energy_eV": {"r²SCAN, whole hole": 539.77, "r²SCAN, half a hole": 540.51, "LAK, whole hole": 539.81}}, "change_from_the_perfect_film_eV": {"edge": {"r²SCAN, whole hole": 1.76, "r²SCAN, half a hole": 1.79, "LAK, whole hole": 1.87}, "mean energy": {"r²SCAN, whole hole": 1.15, "r²SCAN, half a hole": 1.6, "LAK, whole hole": 1.18}}, "run_times": ["r²SCAN ground state, with core levels and field gradients, in VASP, 2 runs (180 to 181 atoms): 660 to 1,628 s each on 16 vCPUs (Intel Xeon).", "r²SCAN single point with a core hole, and its absorption at that density, in VASP, 2 runs (180 to 181 atoms): 1,324 to 2,614 s each on 16 vCPUs (AMD EPYC).", "r²SCAN single point with half a core hole, and its absorption at that density, in VASP, 2 runs (180 to 181 atoms): 1,836 to 2,090 s each on 16 vCPUs (AMD EPYC, Intel Xeon).", "LAK single point with a core hole, and its absorption at that density, in VASP, 2 runs (180 to 181 atoms): 2,621 to 3,616 s each on 16 vCPUs (AMD EPYC, Intel Xeon).", "LAK ground state, with core levels and field gradients, in VASP, 2 runs (180 to 181 atoms): 690 to 1,361 s each on 16 vCPUs (AMD EPYC)."]}